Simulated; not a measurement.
{"formula": "Fe7Se8", "space_group": "P3_121", "property": "relaxed structure and formation energy", "method": {"name": "r²SCAN", "program": "dft", "known_error": "On compounds other than oxides and halides in our tests, it missed measured formation enthalpies by 0.06 eV per atom and volumes by 1.6% on average. Its competing phases and elements may have used any of our builds. Put on one zero, their energies agreed within 0.13 meV per atom in nine of ten, but about one magnetic run in fifty ended in another state."}, "notes": ["DFT took every step of the relaxation. No distortion of lower symmetry was looked for, except any that an order of spins or orbitals brings, so the crystal may be unstable against one.", "The hull is built from a list of measured and predicted phases of these elements, in the same method. Most of those were relaxed by a learned potential and then loosely by DFT, which in a few left the potential's cell as it was.", "In our tests the cohesive energies of 22 transition metals missed by 0.4 eV per atom on average, and a compound carries its elements' errors in proportion.", "A label such as Fe1 counts that element's sites, in the structure's order.", "The formation energy is relative to ferromagnetic bcc Fe and trigonal Se.", "Our list of phases has no other structure of this formula, so none was compared.", "r²SCAN's large moments can open a gap in a chalcogenide or pnictide of Fe, Co or Ni that is really a metal, as FeSe is, though a real gap may also be over twice as wide.", "r²SCAN can choose the wrong magnetic order, or give one to a crystal that really has none."], "caution": "Some of these results are doubtful; see the notes after them.", "structure": {"cell": {"a": 7.275, "c": 18.036}, "sites": [["Fe", "3a", -0.0631, 0, "1/3"], ["Fe", "3a", 0.5308, 0, "1/3"], ["Fe", "3b", -0.0238, 0, "5/6"], ["Fe", "6c", 0.0053, 0.4695, 0.005], ["Fe", "6c", -0.0039, 0.4607, 0.4992], ["Se", "6c", 0.1768, 0.339, 0.0957], ["Se", "6c", 0.1742, 0.3279, 0.4122], ["Se", "6c", 0.1726, 0.3312, 0.746], ["Se", "6c", 0.3388, 0.67, 0.2517]], "relaxed_in": "r²SCAN", "before_relaxation": {"source": "one from the Crystallography Open Database, whose cell is measured, but whose atoms' places may be assumed or poorly refined", "space_group": "P3_121", "cell": {"a": 7.17, "c": 17.46}, "sites": [["Fe", "3a", 0, 0, "1/3"], ["Fe", "3a", 0.5, 0, "1/3"], ["Fe", "3b", 0, 0, "5/6"], ["Fe", "6c", 0, 0.5, 0.0153], ["Fe", "6c", 0, 0.5, 0.5], ["Se", "6c", 0.166, 0.333, 0.0837], ["Se", "6c", 0.166, 0.333, 0.4167], ["Se", "6c", 0.166, 0.333, 0.7497], ["Se", "6c", 0.333, 0.666, 0.2497]]}}, "values": {"formation_energy_eV_per_atom": -0.317, "energy_above_hull_meV_per_atom": 105, "cohesive_energy_eV_per_atom": 3.84, "band_gap_eV": 0.19, "gap_is_direct": true, "least_direct_gap_eV": 0.19, "density_g_per_cm3": 6.16, "volume_Å3_per_atom": 18.37, "magnetic_order": "ferrimagnetic", "kind_of_order_is_decided_in_this_method": true, "net_moment_μB_per_formula_unit": 4.0, "dimensions_of_bonding": 3, "is_polar": false, "nearest_neighbours_Å": {"Fe–Se": 2.46}, "neighbours": {"Fe1 and Fe2": "6 Se at 2.46 to 2.87 Å and 1 Fe at 2.95 Å [FeSe₆ octahedron, uneven bonds, angles 77 to 110°]", "Fe3, Fe4 and Fe5": "6 Se at 2.48 to 2.79 Å [FeSe₆ octahedron, uneven bonds, angles 80 to 100°]", "Se1 and Se2": "5 Fe at 2.46 to 2.62 Å", "Se3": "6 Fe at 2.48 to 2.87 Å", "Se4": "5 Fe at 2.56 to 2.63 Å"}, "lowest_mixture_of_other_formulas": [{"formula": "Fe4Se5", "space_group": "P4/n", "share_of_atoms": 0.6, "formation_energy_eV_per_atom": -0.429, "structure_is_from": "our own calculations"}, {"formula": "FeSe", "space_group": "P4/nmm", "share_of_atoms": 0.4, "formation_energy_eV_per_atom": -0.411, "structure_is_from": "the Materials Project"}], "energy_above_that_mixture_meV_per_atom": 105}, "measured": ["The calculation began from the structure of COD 1528313 (Journal de Physique (Paris) 25, 574, 1964).", "Measured on Fe7Se8 (α): formation enthalpy -463.5 kJ/mol (298.15 K, direct synthesis calorimetry).", "Measured on Fe7Se8 (phase not stated): saturation moment per atom 0.149 μB.", "Measured on Fe7Se8 (ordered NiAs type): saturation moment per atom 0.0933 μB.", "Measured: volume 17.27 Å³/atom (diffraction)."], "notes_on_the_results": {"notes": ["The crystal's relaxation moved far from the starting structure.", "Its volume ends 6% larger than in the measured structure from which it began, which is beyond the usual error.", "Through their 6 Se, Fe1 and Fe2 each share faces with 2 Fe, edges with 6 Fe, and corners with 8 Fe (Fe–Se–Fe 118 to 131°). Through their 6 Se, Fe3 and Fe5 each share faces with 2 Fe, edges with 4 Fe, and corners with 12 Fe (Fe–Se–Fe 118 to 139°). Through its 6 Se, Fe4 shares a face with 1 Fe, edges with 6 Fe, and corners with 10 Fe (Fe–Se–Fe 128 to 139°).", "Started from a learned potential's guess instead, DFT ends with 18 of the 45 atoms over 0.15 Å from the places that are given, by up to 0.25 Å for Fe. That is 353 meV higher for all 45 atoms together, though on another k-mesh.", "The relaxed crystal is itself among the listed phases, one from the Materials Project, and the Materials Project or the COD lists a sample in its space group.", "The band gap is direct, at Γ. Both edges of the gap belong to the minority spin."]}, "run_times": {"relaxation_and_ground_state": ["The learned potential PET-OMat, first guess at the structure, which DFT may not use (45 atoms): 12 s on 4 vCPUs (AMD EPYC).", "r²SCAN single point, 211 runs: from 28 s (45 atoms, 81 k-points, light settings) to 16 min (45 atoms, 81 k-points, spin-polarised, light settings) on 16 vCPUs (AMD EPYC), summing to 18 h.", "r²SCAN relaxation, 13 runs (spin-polarised): from 2.1 min (45 atoms, 36 k-points, 6 steps) to 37 min (45 atoms, 75 k-points, 21 steps) on 16 vCPUs (AMD EPYC), summing to 2.8 h.", "r²SCAN single point with band energies, 3 runs (45 atoms, 50 k-points, spin-polarised): from 1.9 min (bands at 19 k-points) to 2.5 min (bands at 26 k-points) on 16 vCPUs (AMD EPYC), summing to 6.8 min.", "Together these used 333 vCPU-hours."]}}